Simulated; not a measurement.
{"formula": "Cs2Sn2Se3", "space_group": "P-1", "property": "Mössbauer parameters", "of": {"nucleus": "119Sn"}, "method": {"name": "r²SCAN+rVV10", "program": "dft", "known_error": "In our tests its isomer shifts missed 27 measured ones by 0.12 mm/s on average, and its splittings were typically a quarter off, and too large for tin(II)."}, "notes": ["The parameters are for atoms at rest. Velocities are for the γ ray of 23.87 keV. The splitting has the sign of eQVzz, for the excited level's tabulated quadrupole moment Q of −132 mb (Stone, IAEA, INDC(NDS)-0833, 2021).", "The isomer shift is against CaSnO₃ or SnO₂, from the density at the nucleus by a straight line that is fitted to the measured shifts of 27 sites. How well it ranks similar crystals hasn't been tested.", "Spin–orbit coupling is left out, which can move the gradients at and beside Sn. In our tests it moved some heavy elements' by next to nothing, and Bi's in Bi₂Se₃ by over half.", "The remaining notes are on the crystal's structure and ground state.", "The gap in r²SCAN+rVV10 is typically 20 to 30% too narrow, by our tests."], "values": {"sites": {"Sn": {"isomer_shift_mm_per_s": 2.95, "quadrupole_splitting_mm_per_s": 1.15, "Vzz_1e21_V_per_m2": -13.8, "asymmetry": 0.14, "Vzz_axis": "at 48° to its shortest bond (to Se)"}}}, "structure": {"cell": {"a": 6.116, "b": 6.819, "c": 7.186, "alpha": 111.18, "beta": 106.83, "gamma": 87.38}, "sites": [["Cs", "2i", 0.4468, 0.7058, 0.792], ["Sn", "2i", 0.1155, 0.817, 0.2845], ["Se", "1a", 0, 0, 0], ["Se", "2i", 0.2892, 0.1598, 0.6257]], "relaxed_in": "r²SCAN+rVV10", "starting_structure": "a calculated one from the Alexandria database"}, "ground_state": {"method": "r²SCAN+rVV10", "program": "dft", "energy_above_hull_meV_per_atom": 66, "magnetic_order": "none"}, "notes_on_the_results": {"notes": ["By Löwdin's projections, Sn's valence shell holds 1.69 s and 1.93 p electrons, of which the p orbital along the axis of Vzz holds 0.77 electrons, and the two across it 0.58 each on average. These counts move charge from anions to cations, so they compare only between sites with like neighbours, and to about 0.03 electron. In our tests an imbalance of under 0.2 electron followed the gradient poorly. In a few test crystals an s electron was worth about +3.6 mm/s of shift, and a p electron −0.4."]}, "run_times": {"this_property": ["r²SCAN+rVV10 single point with electric field gradients (7 atoms, 150 k-points): 19 s on 16 vCPUs (Intel Xeon).", "r²SCAN+rVV10 single point (7 atoms, 150 k-points): 21 s on 16 vCPUs (Intel Xeon).", "Together these used 11 vCPU-minutes."]}}